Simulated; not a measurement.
{"formula": "La2Ni2In3", "space_group": "C2/m", "property": "relaxed structure and formation energy", "method": {"name": "r²SCAN", "program": "dft", "known_error": "On alloys and other crystals with few anions or none in our tests, it missed measured formation enthalpies by 0.05 eV per atom and volumes by 1.5% on average. Its competing phases and elements may have used any of our builds. Put on one zero, their energies agreed within 0.13 meV per atom in nine of ten, but about one magnetic run in fifty ended in another state."}, "notes": ["A learned potential took the relaxation's first steps, and DFT finished it. No distortion of lower symmetry was looked for, except any that an order of spins or orbitals brings, so the crystal may be unstable against one.", "The hull is built from a list of measured and predicted phases of these elements, in the same method. Most of those were relaxed by a learned potential and then loosely by DFT, which in a few left the potential's cell as it was.", "In our tests the cohesive energies of 22 transition metals missed by 0.4 eV per atom on average, and a compound carries its elements' errors in proportion.", "The states at the Fermi level are averaged over about 0.1 eV.", "A label such as In1 counts that element's sites, in the structure's order.", "The formation energy is relative to double hcp La, ferromagnetic fcc Ni and tetragonal In.", "Our list of phases has no other structure of this formula, so none was compared."], "structure": {"cell": {"a": 10.734, "b": 4.374, "c": 7.507, "beta": 116.44}, "sites": [["La", "4i", 0.3577, 0, 0.2103], ["Ni", "4i", 0.3601, 0, 0.7954], ["In", "2a", 0, 0, 0], ["In", "4i", 0.1379, 0, 0.4443]], "relaxed_in": "r²SCAN", "before_relaxation": {"source": "a calculated one from the Alexandria database", "space_group": "C2/m", "cell": {"a": 10.652, "b": 4.413, "c": 7.551, "beta": 115.37}, "sites": [["La", "4i", 0.3565, 0, 0.2089], ["Ni", "4i", 0.3587, 0, 0.7945], ["In", "2a", 0, 0, 0], ["In", "4i", 0.1345, 0, 0.4445]]}}, "values": {"formation_energy_eV_per_atom": -0.464, "energy_above_hull_meV_per_atom": 74, "cohesive_energy_eV_per_atom": 3.94, "band_gap_eV": 0.0, "states_at_fermi_level_per_eV_per_atom": 0.7, "unenhanced_sommerfeld_coefficient_mJ_per_K2_per_mol_of_atoms": 1.64, "density_g_per_cm3": 7.78, "volume_Å3_per_atom": 22.54, "magnetic_order": "none", "dimensions_of_bonding": 3, "is_polar": false, "nearest_neighbours_Å": {"Ni–In": 2.65, "La–Ni": 3.05}, "neighbours": {"La": "4 Ni (1 at 3.05, 1 at 3.13 and 2 at 3.19 Å), 8 In at 3.38 to 3.51 Å and 2 La at 3.69 Å", "Ni": "5 In (1 at 2.65, 2 at 2.71 and 2 at 2.84 Å), 4 La (1 at 3.05, 1 at 3.13 and 2 at 3.19 Å) and 1 Ni at 3.20 Å", "In1": "4 Ni at 2.71 Å, 2 In at 2.99 Å and 6 La (4 at 3.43 and 2 at 3.44 Å) [icosahedron]", "In2": "3 Ni (1 at 2.65 and 2 at 2.84 Å), 4 In (1 at 2.99, 2 at 3.08 and 1 at 3.42 Å) and 5 La (2 at 3.38, 2 at 3.49 and 1 at 3.51 Å)"}, "lowest_mixture_of_other_formulas": [{"formula": "LaNiIn", "space_group": "C2/m", "share_of_atoms": 0.49, "formation_energy_eV_per_atom": -0.543, "structure_is_from": "OQMD"}, {"formula": "La5Ni6In11", "space_group": "Cmmm", "share_of_atoms": 0.449, "formation_energy_eV_per_atom": -0.516, "structure_is_from": "the Materials Project"}, {"formula": "LaIn2", "space_group": "Imma", "share_of_atoms": 0.061, "formation_energy_eV_per_atom": -0.67, "structure_is_from": "the Materials Project"}], "energy_above_that_mixture_meV_per_atom": 74}, "notes_on_the_results": {"notes": ["No lower state came from starting with parallel or opposed spins."]}, "run_times": {"relaxation_and_ground_state": ["The learned potential PET-OMat, first guess at the structure, which DFT may not use (7 atoms): 12 s on 4 vCPUs (AMD EPYC).", "r²SCAN single point, 10 runs (7 atoms): from 10 s (192 k-points, light settings) to 30 s (525 k-points) on 4 vCPUs (AMD EPYC), summing to 2.9 min.", "r²SCAN single point, 4 runs (14 atoms, spin-polarised, light settings): from 7 s (96 k-points) to 16 s (120 k-points) on 16 vCPUs (AMD EPYC), summing to 47 s.", "r²SCAN relaxation (7 atoms, 240 k-points, 7 steps): 15 s on 16 vCPUs (AMD EPYC).", "r²SCAN single point with band energies (7 atoms, 288 k-points, bands at 386 k-points): 13 s on 16 vCPUs (AMD EPYC).", "Together these used 33 vCPU-minutes."]}}